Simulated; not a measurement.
{"formula": "CsRbSn2Sb2", "space_group": "P3m1", "property": "band gap", "method": {"name": "HSE06, without phonons or spin–orbit coupling, but for the values that name the coupling", "program": "dft", "known_error": "In our tests on 27 semiconductors to which it gave under 1 eV, HSE06 missed the measured gap by 0.2 eV on average."}, "notes": ["HSE06's band edges were sought on its k-mesh, at points where the ground state's bands lie at or near their edges, and where its own levels pointed to a narrower gap. So a place that symmetry doesn't fix is usually taken from those bands, and is only rough.", "The change that spin–orbit coupling makes to the gap is from HSE06 made self-consistent with it.", "In our tests on 16 gaps under 4 eV, HSE06 with the coupling was 0.2 eV narrower than measured on average, and it can be 1 eV narrower in an ionic crystal.", "Coordinates of k are in the reciprocal axes of the conventional cell."], "values": {"band_gap_eV": 0.63, "gap_type": "indirect, but nearly direct", "valence_top_at": "near k = (0.04, 0.02, 0)", "conduction_bottom_at": "Γ", "least_direct_gap_eV": 0.65, "least_direct_gap_at": "Γ", "band_gap_with_spin_orbit_eV": 0.49, "gap_type_with_spin_orbit": "indirect", "least_direct_gap_with_spin_orbit_eV": 0.53}, "structure": {"cell": {"a": 4.442, "c": 13.849}, "sites": [["Cs", "1a", 0, 0, 0], ["Rb", "1b", "1/3", "2/3", 0.5002], ["Sn", "1c", "2/3", "1/3", 0.2127], ["Sn", "1c", "2/3", "1/3", 0.6992], ["Sb", "1a", 0, 0, 0.3134], ["Sb", "1b", "1/3", "2/3", 0.7999]], "relaxed_in": "r²SCAN+rVV10", "starting_structure": "a calculated one from the Open Quantum Materials Database"}, "ground_state": {"method": "r²SCAN+rVV10", "program": "dft", "energy_above_hull_meV_per_atom": 0, "band_gap_eV": 0.48, "band_gap_with_spin_orbit_eV": 0.35, "magnetic_order": "none"}, "notes_on_the_results": {"notes": ["At their nearest, the two edges' k-points lie 0.08 Å⁻¹ apart."]}, "run_times": {"this_property": ["HSE06 single point with band energies, 2 runs (6 atoms): 11 s (36 k-points, bands at 3 k-points) and 21 s (72 k-points, bands at 2 k-points) on 16 vCPUs (AMD EPYC).", "HSE06+SOC single point with band energies (6 atoms, 36 k-points, bands at 3 k-points): 95 s on 16 vCPUs (AMD EPYC).", "Together these used 34 vCPU-minutes."]}}